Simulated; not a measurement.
{"material": "amorphous Hf₄₇Si₃₁Sr₁₆Al₆ oxide", "family": "amorphous high-κ oxides", "design": {"base": "Hf", "second": "Al", "second_percent": 6, "third": "Sr", "third_percent": 16, "fourth": "Si", "fourth_percent": 31, "nitrogen": 0}, "nominal_atomic_percent": {"Al": 2.14, "Hf": 16.73, "O": 64.41, "Si": 11.03, "Sr": 5.69}, "method": "One cell of this glass, which learned potentials quenched from the melt and DFT then relaxed. One cell's values scatter about the glass's. Springs kept the hot anions from pairing. So fast a quench leaves more disorder than a real glass has, and the composition may really crystallise or unmix. VASP then calculated the cells in r²SCAN+rVV10 at one k-point, without spin. A cell counts as relaxed if no force is over 0.15 eV/Å. A learned potential proposes how the ions follow a strain or a field, and directions in which it slides are pinned. That can leave one cell's modulus a fifth too high. The moduli are Voigt's averages, an upper bound. Neighbours are counted within 1.32 times the cation's usual distance to its three nearest anions, and their means are over the cations. The mean bond length averages each kind of bond's median. The formation energy is from the elements' crystals and molecules, whose runs had their own cutoff and k-meshes, with no correction. The electrons' responses are plain r²SCAN's. The spectrum is of independent electrons on a finer mesh, with the empty bands raised by HSE06's shift. Tauc's line is fitted where α is 30,000 to 200,000 per cm, and no gap is given where it ends well below the cells' lowest transitions. The index is at 633 nm, from ε∞ in a finite field, with that spectrum's dispersion.", "check_against_measurements": {"summary": "Against measurements on dense films and bulk glasses of oxides and oxynitrides, this method's mean error, and its root-mean-square error in a change, were: density 1% low and 5% (45 cases); Young's modulus 18% low and 21% (29 cases); index 1% high and 3% (34 cases); dielectric constant κ 3% low and 37% (76 cases); Tauc gap 13% low and 23% (31 cases, and 1 with no value). Over amorphous materials of all sorts, they were 1% high and 2% for 50 bond lengths, and 1% high and 13% for 53 coordination numbers. No formation energy or thermal conductivity was compared.", "properties": {"density": {"bar": "met", "least_change_taken_as_resolved": "12%"}, "Young's modulus": {"bar": "missed, with an error in a change of 21% (23% among films), against a bar of 11% and 64% for predicting no change", "least_change_taken_as_resolved": "26%"}, "refractive index": {"bar": "missed, with an error in a change of 4.1% among films, against a bar of 3.5% and 19% for predicting no change", "least_change_taken_as_resolved": "7%"}, "dielectric constant κ": {"bar": "missed, with an error in a change of 37% (45% among films), against a bar of 15% and 90% for predicting no change", "least_change_taken_as_resolved": "57%"}, "Tauc gap": {"bar": "missed, with an error in a change of 23%, against a bar of 9% and 39% for predicting no change", "least_change_taken_as_resolved": "26%"}, "mean bond length": {"bar": "missed, with an error in a change of 2.7% among films, against a bar of 2% and 22% for predicting no change", "least_change_taken_as_resolved": "4%"}, "mean coordination number": {"bar": "missed, with an error in a change of 13% (15% among films), against a bar of 10% and 69% for predicting no change", "least_change_taken_as_resolved": "17%"}}}, "atoms_in_the_cell": {"Al": 2, "Hf": 17, "O": 65, "Si": 11, "Sr": 6}, "density_g_per_cm3": 6.042, "youngs_modulus_gpa": 107.573, "mean_coordination": 5.528, "mean_bond_length_angstrom": 2.101, "formation_energy_ev_per_atom": -3.44, "bulk_modulus_gpa": 89.33, "shear_modulus_gpa": 41.397, "failures": [], "structure_from_the_learned_potential": {"cubic_cell_side_angstrom": 11.108, "positions_angstrom": {"Al": [[9.667, 8.691, 5.768], [1.742, 4.345, 5.182]], "Hf": [[7.864, 6.787, 1.234], [7.194, 1.98, 9.391], [0.943, 10.064, 10.053], [4.424, 10.701, 10.613], [3.738, 3.024, 9.028], [8.432, 0.111, 4.566], [2.651, 10.015, 7.27], [9.663, 2.86, 5.248], [4.287, 6.615, 2.859], [0.474, 5.855, 2.212], [6.262, 10.922, 7.367], [7.219, 7.551, 7.792], [2.035, 8.819, 1.828], [4.024, 6.427, 6.937], [10.179, 9.548, 2.297], [1.081, 7.118, 7.417], [2.38, 6.241, 10.682]], "O": [[0.744, 2.945, 5.786], [4.123, 6.388, 4.761], [4.424, 6.302, 0.174], [3.035, 3.221, 4.696], [9.589, 4.388, 6.633], [8.973, 0.273, 2.219], [6.829, 7.335, 10.745], [5.284, 0.077, 1.269], [5.841, 7.168, 6.343], [5.898, 0.391, 9.515], [9.709, 10.384, 6.443], [9.325, 6.317, 10.927], [8.562, 8.564, 1.552], [10.224, 1.234, 4.291], [1.806, 8.235, 10.953], [1.945, 2.136, 1.646], [3.006, 4.256, 10.224], [6.555, 0.045, 3.613], [0.233, 7.818, 2.399], [4.433, 4.205, 7.342], [3.574, 1.647, 10.652], [8.557, 3.833, 3.862], [0.973, 10.192, 2.829], [8.148, 1.764, 5.718], [8.323, 1.271, 10.908], [2.71, 6.543, 8.732], [4.52, 4.527, 2.906], [2.965, 10.615, 9.11], [7.179, 10.217, 5.83], [8.175, 0.602, 8.162], [4.7, 8.778, 10.499], [2.431, 6.571, 1.865], [8.344, 5.823, 8.536], [9.072, 8.103, 8.889], [9.385, 2.941, 1.505], [4.697, 1.93, 3.099], [5.632, 3.478, 5.067], [10.992, 6.175, 8.817], [10.728, 9.768, 0.378], [2.539, 10.669, 0.632], [4.488, 10.47, 6.586], [10.575, 1.606, 7.427], [10.357, 10.691, 9.063], [6.685, 9.303, 8.41], [5.362, 6.778, 8.73], [7.338, 4.696, 1.535], [5.706, 3.224, 9.721], [6.976, 1.987, 1.891], [3.743, 8.622, 2.82], [0.956, 1.08, 10.473], [1.679, 0.485, 6.391], [6.293, 6.987, 2.726], [9.497, 5.626, 2.329], [7.032, 4.322, 6.994], [1.126, 9.002, 8.283], [9.332, 9.397, 4.164], [8.369, 7.575, 6.146], [2.056, 5.563, 6.385], [5.812, 1.97, 7.401], [1.949, 2.524, 8.13], [8.685, 3.309, 8.928], [0.803, 4.744, 3.778], [2.976, 8.133, 6.63], [0.805, 5.191, 0.363], [0.025, 7.824, 5.963]], "Si": [[8.484, 1.552, 1.38], [9.722, 0.207, 7.753], [8.67, 4.21, 2.295], [5.855, 0.926, 2.492], [5.715, 3.415, 6.689], [9.56, 6.663, 9.397], [5.281, 7.289, 10.28], [2.191, 1.22, 0.406], [1.042, 1.857, 6.982], [8.482, 4.401, 7.762], [4.437, 3.315, 3.95]], "Sr": [[1.496, 1.22, 3.778], [11.067, 3.317, 10.158], [8.362, 9.788, 10.415], [5.352, 9.088, 4.668], [7.219, 5.852, 4.768], [5.088, 3.77, 0.796]]}}, "structure_relaxed_by_dft": {"cubic_cell_side_angstrom": 11.09, "positions_angstrom": {"Al": [[9.651, 8.672, 5.764], [1.734, 4.337, 5.175]], "Hf": [[7.846, 6.785, 1.237], [7.189, 1.979, 9.372], [0.944, 10.045, 10.033], [4.417, 10.681, 10.586], [3.73, 3.019, 9.005], [8.421, 0.105, 4.567], [2.641, 9.991, 7.245], [9.651, 2.852, 5.244], [4.276, 6.6, 2.847], [0.468, 5.848, 2.205], [6.24, 10.902, 7.357], [7.199, 7.54, 7.79], [2.029, 8.807, 1.822], [4.017, 6.406, 6.935], [10.174, 9.54, 2.305], [1.081, 7.101, 7.397], [2.374, 6.226, 10.672]], "O": [[0.735, 2.946, 5.777], [4.114, 6.374, 4.752], [4.427, 6.283, 0.187], [3.027, 3.214, 4.705], [9.579, 4.401, 6.613], [8.963, 0.274, 2.217], [6.83, 7.345, 10.717], [5.277, 0.074, 1.26], [5.828, 7.16, 6.332], [5.885, 0.395, 9.496], [9.699, 10.358, 6.435], [9.315, 6.315, 10.922], [8.556, 8.554, 1.559], [10.209, 1.228, 4.284], [1.802, 8.222, 10.927], [1.971, 2.154, 1.647], [3.002, 4.251, 10.208], [6.552, 0.03, 3.607], [0.233, 7.813, 2.38], [4.423, 4.197, 7.326], [3.573, 1.641, 10.624], [8.539, 3.82, 3.856], [0.987, 10.186, 2.835], [8.126, 1.766, 5.712], [8.313, 1.271, 10.889], [2.713, 6.536, 8.72], [4.492, 4.516, 2.893], [2.964, 10.599, 9.081], [7.175, 10.184, 5.835], [8.151, 0.599, 8.14], [4.673, 8.753, 10.477], [2.423, 6.554, 1.852], [8.331, 5.822, 8.534], [9.065, 8.106, 8.875], [9.378, 2.945, 1.501], [4.686, 1.912, 3.108], [5.628, 3.482, 5.052], [10.979, 6.165, 8.806], [10.72, 9.751, 0.384], [2.537, 10.654, 0.628], [4.472, 10.452, 6.555], [10.543, 1.607, 7.401], [10.338, 10.681, 9.057], [6.659, 9.288, 8.415], [5.359, 6.748, 8.718], [7.316, 4.688, 1.526], [5.699, 3.22, 9.694], [6.967, 1.987, 1.896], [3.734, 8.604, 2.821], [0.953, 1.082, 10.463], [1.671, 0.485, 6.376], [6.285, 6.974, 2.722], [9.47, 5.635, 2.339], [7.023, 4.325, 6.99], [1.117, 8.99, 8.258], [9.312, 9.373, 4.16], [8.354, 7.558, 6.146], [2.056, 5.543, 6.383], [5.805, 1.964, 7.387], [1.936, 2.52, 8.123], [8.683, 3.305, 8.91], [0.791, 4.733, 3.774], [2.961, 8.106, 6.618], [0.788, 5.187, 0.357], [0.024, 7.791, 5.935]], "Si": [[8.476, 1.554, 1.38], [9.699, 0.205, 7.743], [8.651, 4.21, 2.292], [5.847, 0.917, 2.491], [5.712, 3.412, 6.675], [9.549, 6.665, 9.39], [5.277, 7.272, 10.267], [2.193, 1.223, 0.407], [1.032, 1.856, 6.97], [8.476, 4.405, 7.751], [4.424, 3.307, 3.946]], "Sr": [[1.494, 1.227, 3.77], [11.054, 3.316, 10.128], [8.342, 9.777, 10.416], [5.366, 9.05, 4.654], [7.229, 5.847, 4.765], [5.067, 3.744, 0.79]]}}, "run_times": ["melt and quench on the learned potential PET-MAD-S 1.6 (with VASP's single points, to correct its pressure), 6 runs (96 to 101 atoms): 4,798 to 8,527 s each on 4 vCPUs (AMD EPYC, Intel Xeon).", "r²SCAN+rVV10 relaxation in VASP, 6 runs (96 to 101 atoms): 364 to 1,098 s each on 16 vCPUs (AMD EPYC, Intel Xeon).", "r²SCAN response to a field in VASP, 4 runs (98 to 101 atoms): 1,013 to 2,589 s each on 16 vCPUs (AMD EPYC, Intel Xeon).", "r²SCAN+rVV10 force constants in VASP, 4 runs (98 to 101 atoms): 713 to 1,023 s each on 16 vCPUs (AMD EPYC, Intel Xeon).", "r²SCAN+rVV10 elastic constants in VASP, 6 runs (96 to 101 atoms): 932 to 1,690 s each on 16 vCPUs (AMD EPYC, Intel Xeon).", "HSE06 levels in VASP, 4 runs (98 to 101 atoms): 258 to 290 s each on 16 vCPUs (AMD EPYC, Intel Xeon).", "r²SCAN optical spectrum in VASP, 4 runs (98 to 101 atoms): 534 to 1,189 s each on 16 vCPUs (AMD EPYC)."]}